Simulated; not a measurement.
{"formula": "Na4ZrMo4O16", "space_group": "I4_1/a", "property": "band gap under pressure", "method": {"name": "r²SCAN, from cells of slightly less and more volume with the shape and atoms relaxed, at 0 K", "program": "dft", "known_error": "In our tests of r²SCAN on nine mostly stiff crystals without moments, the gap's dE/d ln V was on average 1.0 eV from the measured one and its dE/dP 7 meV per GPa, though a soft crystal's error per GPa can be many times that."}, "notes": ["The remaining notes are on the crystal's structure and ground state.", "In a wide-gap oxide of Ti, V, Nb, Ta, Mo or W, the gap in r²SCAN is typically 0 to 15% below the measured edge of absorption, by our tests."], "caution": "Some of these results are doubtful; see the notes after them.", "values": {"gap_slope_with_pressure_meV_per_GPa": 13.7, "gap_slope_with_log_volume_eV": -0.74, "least_direct_gap_slope_with_log_volume_eV": -0.74, "hydrostatic_bulk_modulus_GPa": 54.2}, "structure": {"origin_choice": 2, "cell": {"a": 11.076, "c": 11.565}, "sites": [["Na", "16f", 0.1132, 0.0256, 0.347], ["Zr", "4a", 0, 0.25, 0.125], ["Mo", "16f", 0.0861, 0.0698, 0.876], ["O", "16f", 0.0442, 0.3997, 0.799], ["O", "16f", 0.0575, 0.3617, 0.2743], ["O", "16f", 0.0793, 0.4198, 0.0576], ["O", "16f", 0.1751, 0.4569, 0.4699]], "relaxed_in": "r²SCAN", "starting_structure": "a measured one from the Crystallography Open Database"}, "ground_state": {"method": "r²SCAN", "program": "dft", "energy_above_hull_meV_per_atom": 0, "band_gap_eV": 4.04, "magnetic_order": "none"}, "notes_on_the_results": {"notes": ["With 2% less and more volume (steps of 0.02 in ln V), and the shape and atoms relaxed, the pressure changes by +1.14 and −1.03 GPa, which is a bulk modulus of 54.2 GPa. Each 1% of volume changes a by 0.32% and c by 0.35%.", "The r²SCAN gap changes by +15 meV when squeezed and by −15 meV when stretched, so dE/d ln V is −0.74 eV and dE/dP is 13.7 meV per GPa.", "The gap stays direct, so the least direct gap has nearly the same slope.", "A slope of under 1 eV in the volume is within the method's error, so even its sign is unsure."]}, "run_times": {"this_property": ["r²SCAN relaxation in a fixed cell, 5 runs (50 atoms, 4×4×4 k-mesh): from 17 s (3 steps) to 85 s (6 steps) on 16 vCPUs, summing to 3.4 min.", "r²SCAN single point with band energies, 3 runs (50 atoms, 16 k-points, bands at 29 k-points): 12 to 18 s each on 16 vCPUs (AMD EPYC), summing to 47 s.", "Together these used 67 vCPU-minutes."]}}